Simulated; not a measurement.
{"formula": "CdH10C8O12", "space_group": "P-1", "property": "Seebeck coefficient against doping and temperature", "of": {"carriers": "holes"}, "method": {"name": "Boltzmann equation at a constant relaxation time, on r²SCAN's bands with spin–orbit coupling and without rVV10", "program": "The DFT code and BoltzTraP2 26.3.1", "known_error": "In our only tests with gaps over 1 eV in r²SCAN, on three oxides and TiCoSb, whose gaps reach 2.2 eV, it fell short of all 14 measured coefficients, typically by a third. Our checks add no k-points between the lines that a note describes, so a value can occasionally be off by several times what they show, above all where many bands cross near an edge, as in a supercell."}, "notes": ["Each mass is that of one parabolic band with as many holes and the same conductivity or Seebeck coefficient.", "While one sign of carrier conducts, the coefficient depends on how the relaxation time changes with energy, and not on its length. The second set of values has scattering in proportion to the density of states, which in doped crystals missed measurements by more, nearly always falling short, and sometimes had the wrong sign.", "The highest power factor is sought among the dopings of 10¹⁷ to 10²¹ per cm³ that give the coefficient the carriers' own sign, and leave the Fermi level within 0.5 eV of the gap.", "Doping only moves the Fermi level in the static crystal's bands, which is crude at 10²¹ per cm³. Phonon drag and polarons are left out, and whether the crystal can be so doped or so heated isn't calculated.", "The remaining notes are on the crystal's structure and ground state.", "The gap in r²SCAN+rVV10 is typically 20 to 30% too narrow, by our tests."], "caution": "Some of these results are doubtful; see the notes after them.", "structure": {"cell": {"a": 5.068, "b": 7.421, "c": 8.93, "alpha": 65.31, "beta": 77.41, "gamma": 75.08}, "sites": [["Cd", "1a", 0, 0, 0], ["H", "1b", 0, 0, 0.5], ["H", "1g", 0, 0.5, 0.5], ["H", "2i", 0.0888, 0.3935, 0.8634], ["H", "2i", 0.1863, 0.3035, 0.0394], ["H", "2i", 0.2453, 0.8157, 0.2889], ["H", "2i", 0.4709, 0.7629, 0.1517], ["C", "2i", 0.3211, 0.3138, 0.2885], ["C", "2i", 0.3662, 0.3311, 0.4389], ["C", "2i", 0.3688, 0.8002, 0.5623], ["C", "2i", 0.4095, 0.8242, 0.709], ["O", "2i", 0.1342, 0.3759, 0.1996], ["O", "2i", 0.1994, 0.2734, 0.9392], ["O", "2i", 0.1818, 0.8765, 0.4659], ["O", "2i", 0.228, 0.4145, 0.5365], ["O", "2i", 0.2723, 0.7822, 0.191], ["O", "2i", 0.2849, 0.9287, 0.7892]], "relaxed_in": "r²SCAN+rVV10", "starting_structure": "a measured one from the Crystallography Open Database"}, "values": {"net_doping_per_cm3": [1e+18, 1e+19, 1e+20, 1e+21], "seebeck_coefficient_microvolt_per_K": {"300 K": [692, 493, 296, 105], "600 K": [740, 541, 342, 140], "900 K": [761, 562, 363, 160]}, "seebeck_coefficient_with_scattering_by_density_of_states_microvolt_per_K": {"300 K": [660, 462, 267, 83], "600 K": [719, 521, 323, 123], "900 K": [745, 547, 348, 146]}, "seebeck_coefficient_by_axis_microvolt_per_K": {"best conducting": {"300 K": [698, 499, 302, 113], "600 K": [748, 550, 351, 149], "900 K": [768, 570, 371, 168]}, "second": {"300 K": [681, 483, 285, 86], "600 K": [720, 522, 322, 116], "900 K": [740, 541, 342, 136]}, "third": {"300 K": [661, 463, 268, 104], "600 K": [771, 573, 377, 201], "900 K": [855, 657, 460, 275]}}, "conductivity_over_relaxation_time_1e18_per_ohm_m_s": {"300 K": [0.013, 0.13, 1.3, 12], "600 K": [0.01, 0.1, 1.0, 9.1], "900 K": [0.0079, 0.078, 0.78, 6.8]}, "conductivity_over_relaxation_time_by_axis_1e18_per_ohm_m_s": {"best conducting": {"300 K": [0.026, 0.26, 2.6, 24], "600 K": [0.022, 0.22, 2.1, 19], "900 K": [0.017, 0.17, 1.7, 15]}, "second": {"300 K": [0.014, 0.14, 1.4, 11], "600 K": [0.0096, 0.096, 0.94, 7.6], "900 K": [0.0065, 0.065, 0.64, 5.3]}, "third": {"300 K": [0.00016, 0.0016, 0.015, 0.11], "600 K": [0.00012, 0.0012, 0.012, 0.11], "900 K": [0.00012, 0.0012, 0.012, 0.12]}}, "fermi_level_below_the_valence_band_top_eV": {"300 K": [-0.15, -0.09, -0.03, 0.06], "600 K": [-0.35, -0.23, -0.11, 0.03], "900 K": [-0.57, -0.39, -0.21, -0.01]}, "conductivity_mass_in_electron_masses": {"300 K": [2.1, 2.1, 2.1, 2.4], "600 K": [2.7, 2.7, 2.7, 3.1], "900 K": [3.6, 3.6, 3.6, 4.1]}, "seebeck_mass_in_electron_masses": {"300 K": [4.6, 4.6, 4.6, 3.8], "600 K": [3.4, 3.4, 3.3, 2.8], "900 K": [2.6, 2.6, 2.6, 2.2]}, "highest_power_factor_over_relaxation_time_1e10_W_per_m_K2_s": {"300 K": 17, "600 K": 20, "900 K": 18}, "doping_at_that_power_factor_per_cm3": {"300 K": 4e+20, "600 K": 6e+20, "900 K": 7e+20}, "seebeck_coefficient_at_that_power_factor_microvolt_per_K": {"300 K": 173, "600 K": 192, "900 K": 198}, "gap_of_these_bands_eV": 3.05}, "ground_state": {"method": "r²SCAN+rVV10", "program": "dft", "energy_above_hull_meV_per_atom": 201, "magnetic_order": "none"}, "notes_on_the_results": {"notes": ["The bands have a gap of 3.05 eV, against a gap of 3.05 eV without spin–orbit coupling.", "Within 0.3 eV of their top, the valence bands have maxima at the zone-boundary point k = (0, 0, 0.5) (one valley), at the zone-boundary point k = (0.5, 0, 0) (one valley, 0.29 eV lower) and at the zone-boundary point k = (0, 0.5, 0.5) (one valley, 0.30 eV lower). Here k is in the reciprocal axes of the conventional cell. Valleys with a barrier of under 15 meV between them count as one. Where two bands cross, the interpolation can make the crossing look like a valley.", "The sums count the calculated bands' states within 1.2 eV of the band edges, with BoltzTraP2's limit on the Fermi function's argument (fd._FD_XMAX) set to 60. For the second set, our script finds the mean squared velocity at each energy in bins of 0.005 meV, on up to eight randomly shifted k-meshes.", "BoltzTraP2 interpolated the bands from 1,017 k-points that symmetry leaves distinct, and misses further points near the edges by about 1 meV. The crystal's lattice planes lie up to 8.0 Å apart, so each k-point near a band edge was put on a line of 12 across the zone, at right angles to those planes. As a check, the sums were repeated with lines of half as many, and with a Fourier series that is smoother from one line to the next, each time with other random shifts. That changes the given tables of Seebeck coefficients and conductivities by 3% or less, with a coefficient's size taken as at least 86 μV/K and at most 500.", "The values without an axis are for grains of all orientations side by side. In so low a symmetry the axes are the conductivity's principal ones, which are found anew at each doping and temperature. It can conduct under 5% as well along the third as it does at best, so the coefficient there is of little use.", "The remaining notes are on the crystal's structure and ground state.", "Its volume ends 6% smaller than in the measured structure from which it began. The calculation leaves out thermal and zero-point expansion."]}, "run_times": {"this_property": ["r²SCAN single point, 2 runs (31 atoms): 8 s (36 k-points) and 19 s (150 k-points) on 16 vCPUs.", "r²SCAN single point with band energies, 2 runs (31 atoms, 36 k-points): 11 s (bands at 44 k-points) and 16 s (bands at 101 k-points) on 16 vCPUs (AMD EPYC).", "r²SCAN+SOC single point with band energies, 3 runs (31 atoms, 36 k-points): from 62 s (bands at 76 k-points) to 1.9 min (bands at 152 k-points) on 16 vCPUs (Intel Xeon), summing to 4.8 min.", "r²SCAN+SOC single point with band energies, 3 runs (31 atoms, 36 k-points): from 2.9 min (bands at 226 k-points) to 5.6 min (bands at 227 k-points) on 16 vCPUs (Intel Xeon), summing to 12 min.", "BoltzTraP2, band interpolation and Boltzmann transport, 3 runs (31 atoms, 9 bands): from 17 s (510 irreducible k-points) to 21 s (1,017 irreducible k-points) on 4 vCPUs (Intel Xeon), summing to 59 s.", "BoltzTraP2, band interpolation and search for valleys (31 atoms, 9 bands, 343 irreducible k-points): 2 s on 4 vCPUs (AMD EPYC).", "Together these used 4.8 vCPU-hours."]}}